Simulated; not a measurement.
{"formula": "Sr3HfRuO7", "space_group": "I4mm", "property": "magnetic ground state among collinear orders", "method": {"name": "r²SCAN", "program": "dft", "known_error": "On oxides and halides that come out as metals without a U in our tests, it told rightly whether a magnet has a net moment or is an antiferromagnet in 25 of 44, and gave moments to 32 of 38 that have no magnetic order. Its competing phases and elements may have used one too. Put on one zero, their energies agreed within 0.13 meV per atom in nine of ten, but about one magnetic run in fifty ended in another state."}, "notes": ["The moments are spins alone, and a site's is that within a sphere whose radius is about 0.4 of its atom's shortest bond. That holds only a third to three quarters of a 4d or 5d ion's spin.", "A label such as O1 counts that element's sites, in the structure's order.", "The values with spin–orbit coupling rest on a further run, with no atom moved and the spins started along c. All the others leave it out.", "Without a U, r²SCAN can turn an insulating oxide or halide with moments into a metal.", "The magnetic orders were compared without spin–orbit coupling, which is strong on Ru, and can change which is lowest.", "r²SCAN can give a metal moments that are too large, or that the real one lacks, and can choose the wrong order."], "caution": "Some of these results are doubtful; see the notes after them.", "structure": {"cell": {"a": 4.024, "c": 20.653}, "sites": [["Sr", "2a", 0, 0, 0], ["Sr", "2a", 0, 0, 0.1782], ["Sr", "2a", 0, 0, 0.3708], ["Hf", "2a", 0, 0, 0.7814], ["Ru", "2a", 0, 0, 0.5836], ["O", "2a", 0, 0, 0.4873], ["O", "2a", 0, 0, 0.6801], ["O", "2a", 0, 0, 0.8821], ["O", "4b", 0, 0.5, 0.0855], ["O", "4b", 0, 0.5, 0.28]], "relaxed_in": "r²SCAN", "starting_structure": "a calculated one, made by putting other elements into a structure from the Materials Project or the Crystallography Open Database and relaxing it with the learned potential PET-OMat"}, "values": {"magnetic_order": "ferromagnetic", "kind_of_order_is_decided_in_this_method": false, "net_moment_μB_per_formula_unit": 2.1, "magnetisation_T": 0.15, "site_moments_μB": {"Ru": 1.19, "O1": 0.08, "O2": 0.07, "O4": 0.16}, "spin_polarisation_at_fermi_level_percent": -92, "with_spin_orbit": {"sizes_of_spin_moments_μB": {"Ru": 1.16, "O": {"from": 0.0, "to": 0.15}}, "net_spin_moment_μB_per_formula_unit": 2.05}, "without_it_on_the_same_k_points": {"sizes_of_spin_moments_μB": {"Ru": 1.15, "O": {"from": 0.0, "to": 0.15}}, "net_spin_moment_μB_per_formula_unit": 2.04}, "list_of_orders": [{"order": "parallel spins", "energy_meV_per_magnetic_atom": 0}, {"order": "spins opposed in none of the Ru–Ru pairs at 4.02 Å and all at 10.72 Å", "energy_meV_per_magnetic_atom": 0.0}, {"order": "spins opposed in half of the Ru–Ru pairs at 4.02 Å and half at 10.72 Å", "energy_meV_per_magnetic_atom": 19.0}, {"order": "spins opposed in 1/4 of the Ru–Ru pairs at 4.02 Å and 1/4 at 10.72 Å", "energy_meV_per_magnetic_atom": 29}, {"order": "spins opposed in all of the Ru–Ru pairs at 4.02 Å and half at 10.72 Å (0.9 μB on Ru)", "energy_meV_per_magnetic_atom": 152}]}, "ground_state": {"method": "r²SCAN", "program": "dft", "energy_above_hull_meV_per_atom": 44}, "notes_on_the_results": {"notes": ["By their coarse meshes of k-points, the list's energies can be several meV off.", "The polarisation is averaged over about 0.1 eV, and is negative since it favours the minority spin.", "The magnetic order is undecided, since the lowest states are too close to rank with confidence. One of them has opposed spins and no net moment, and the values are for another. The pairs that O bridges at over 140° are Ru–O–Ru at 4.02 Å (178°).", "This is the lowest state found from ten collinear starts. The list's distances and energies, per Ru, are from rougher runs with fewer k-points, on the structure relaxed from parallel spins. With the full k-points, and relaxed only where that promised a gain, the best other state lies 2.2 meV per Ru higher. The list leaves out the state without moments, which lies at +317."]}}